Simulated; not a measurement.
{"title": "Dissociative adsorption, on bare Ru(0001): Ru(dmbd)(CO)₃ dissociates at its bond to CO", "sort": "dissociative adsorption", "process": "Steps of this sort occur in chemical vapour and atomic layer deposition. These molecules and this surface are one of many combinations that were calculated for comparison, and need not be a working process.", "equation": "Ru(dmbd)(CO)₃ → Ru(dmbd)(CO)₂* + CO*", "notation": "A star marks what is bound to the surface. dmbd is 2,3-dimethylbutadiene and CO is carbonyl.", "surface": "bare Ru(0001)", "molecules": ["Ru(dmbd)(CO)₃, tricarbonyl(2,3-dimethylbutadiene)ruthenium"], "series": [{"series": "on several surfaces: Ru(dmbd)(CO)₃ dissociates at its bond to CO", "what_changes": "the surface", "here": "bare Ru(0001)"}], "method": {"slab": "The slab was cut from the bulk crystal, with 4 atomic layers. The lowest 2 are held at the bulk's places. The cell has r²SCAN+rVV10's own lattice constants. For this record DFT relaxed all but the 32 held atoms of the slab's 64 (Ru₆₄), in a periodic cell of 10.79 by 10.79 Å at 120° (1.01 nm²) that is 27.5 Å high.", "dft": "Plane-wave PAW DFT in our DFT code, with a cutoff of 540 eV (around which the plane waves fade out), a 3×3 mesh of k-points shifted from Γ by 0.5 and 0.5 of a step, Gaussian smearing of 0.2 eV and a dipole correction. Each gas is one molecule in a box, at the same cutoff. Structures were converged on r²SCAN+rVV10's own forces, to 0.03 eV/Å unless a doubt says otherwise, by our optimiser, in which a learned potential only chooses the next point. Each energy is then a single point with a search for lower electronic states, magnetic ones included. The values in rev-vdW-DF2 and RPBE are such single points on r²SCAN+rVV10's structures, and not those methods' own minima or saddles. RPBE has no dispersion term, so can put a state that dispersion binds, as it does a large adsorbed molecule, far too high.", "search": "Paths were searched with the potential PET-MAD (PET-MAD-S 1.6, learned from r²SCAN without spin), with D3(BJ) added. From 8 choices of reacting atoms it relaxed 224 poses with the bonds half made, tried to climb from 36 of them to saddles, and drove the bonds from 20 other starts, and found 24 paths, repeats included. The choices were of these sorts: over one Ru atom; with the molecule's Ru brought to a Ru atom bonded to nine Ru, and its C to a Ru atom bonded to nine Ru; with only the ligand brought to a Ru atom bonded to nine Ru. A second learned potential made 167 further searches for saddles and relaxed 200 poses of the adsorbed gas. 6 of the lowest paths were then tried in DFT. The record gives one that runs downhill from the gas if there is one, and otherwise the lowest, preferring those without side reactions. Each saddle has a negative curvature in DFT, and was followed down on both sides. A lower path, or another reaction altogether, may exist. Any barrier between the gas and the path's start wasn't searched for in DFT.", "zero_point_terms": "They are harmonic, from the vibrations of 4 atoms at and around the reacting bonds, with all the others held. Each is for r²SCAN+rVV10's own states, and needn't suit a method whose value is between others. None is given for a value whose free molecule isn't wholly among those atoms. ", "warnings": "The optimiser's points go through the program's interface for dynamics, which can warn of a trajectory's energy whenever the search jumps to an unrelated structure. A real change of electronic state at a given structure shows against its single point, and is then listed as a doubt."}, "known_errors": ["This sort of step missed our check against measurements. Against 10 barriers from the gas to the dissociation of H₂, CH₄ and NH₃ on elemental metals, derived from experiments, r²SCAN+rVV10 was off by 0.34 eV on average (55% of their mean size), and too low in 9. Of 24 differences over 0.3 eV between those cases, r²SCAN+rVV10 had the right sign in 24, and was off by 0.26 eV (35%) on average. Most of the references are for a rigid face, where ours relaxes. That of H₂ on Ru is on the way in from the gas, where ours is a later saddle. No precursor was checked.", "In 97 random steps of this kind, searched with one potential, a second search with twice the tries found a path more than 0.1 eV lower, or one with no barrier, in 16, where barriers averaged 0.9 eV. Three slower ones hadn't ended, and neither search can find a mechanism that wasn't among its routes.", "On our structures, mostly of non-metals, VASP's single points repeated 133 of r²SCAN+rVV10's barriers to 0.008 eV on average (1% of their mean size), and 159 reaction energies to 0.012 eV (1%). A finer k-mesh moved such values by under 0.01 eV on average (under 1%), and by 0.17 eV at most.", "Energies are electronic ones, extrapolated to no smearing, with no zero-point, thermal or entropy terms and no spin–orbit coupling. They hold for this slab and coverage, and the slab's size wasn't varied for this case."], "doubts": ["Some of these results are doubtful; see the notes after them."], "reacting_bonds": {"site_and_mechanism": "over one Ru atom", "bonds_to_break": ["Ru65–C82"], "pairs_that_the_search_drew_together": ["Ru65–Ru55", "C82–Ru55"]}, "outcome": "One saddle was found on the path.", "values": [{"quantity": "barrier", "definition": "The energy of the saddle less that of the adsorbed complex. The path itself starts 0.04 eV above the latter, and no barrier between those two was calculated.", "eV": {"r²SCAN+rVV10": 0.06, "rev-vdW-DF2": 0.05, "RPBE": 0.13}, "agreement": "The slab's 2 methods with dispersion span 0.01 eV.", "zero_point_term_to_add_eV": {"r²SCAN+rVV10": -0.03}}, {"quantity": "saddle's energy from the gas", "definition": "The energy of the saddle less that of the reactants apart. It's negative where the saddle lies below the gas's level.", "eV": {"r²SCAN+rVV10": -4.08, "rev-vdW-DF2": -3.45, "RPBE": -0.77}, "agreement": "The slab's 2 methods with dispersion agree on the sign, and span 0.63 eV, or 15% of r²SCAN+rVV10's value. RPBE, without dispersion, has the same sign as r²SCAN+rVV10."}, {"quantity": "reverse barrier", "definition": "The energy of the saddle less that of the path's end.", "eV": {"r²SCAN+rVV10": 0.38, "rev-vdW-DF2": 0.4, "RPBE": 0.54}, "agreement": "The slab's 2 methods with dispersion span 0.02 eV, or 5% of r²SCAN+rVV10's value.", "zero_point_term_to_add_eV": {"r²SCAN+rVV10": -0.01}}, {"quantity": "adsorption energy", "definition": "The energy of the adsorbed complex less that of the reactants apart. It's negative where the gas binds, before it reacts. Places near the reacting sites were searched, and DFT also began from the lowest pose of a separate search over the whole face.", "eV": {"r²SCAN+rVV10": -4.14, "rev-vdW-DF2": -3.49, "RPBE": -0.9}, "agreement": "The slab's 2 methods with dispersion agree on the sign, and span 0.65 eV, or 16% of r²SCAN+rVV10's value. RPBE, without dispersion, has the same sign as r²SCAN+rVV10."}, {"quantity": "reaction energy", "definition": "The energy of the path's end less that of the reactants apart. It's negative where the step releases energy. The product is the minimum in which this path ends, and may not be the lowest.", "eV": {"r²SCAN+rVV10": -4.46, "rev-vdW-DF2": -3.85, "RPBE": -1.31}, "agreement": "The slab's 2 methods with dispersion agree on the sign, and span 0.61 eV, or 14% of r²SCAN+rVV10's value. RPBE, without dispersion, has the same sign as r²SCAN+rVV10."}, {"quantity": "reaction energy to the lowest product found", "definition": "The same equation's energy, to the lowest product of a separate search over sites and conformers, which a learned potential proposed and DFT relaxed. No path to that product was calculated. This case's series take this value. Its route or site, before it relaxed: with the molecule's Ru brought to a Ru atom bonded to nine Ru, and its C to a Ru atom bonded to nine Ru. In it C82 is bonded to O83, Ru55, Ru50 and Ru54.", "eV": {"r²SCAN+rVV10": -4.74, "rev-vdW-DF2": -4.12, "RPBE": -1.49}, "agreement": "The slab's 2 methods with dispersion agree on the sign, and span 0.62 eV, or 13% of r²SCAN+rVV10's value. RPBE, without dispersion, has the same sign as r²SCAN+rVV10."}], "notes": ["In the potential, 5 of the 24 paths that were found reached the product with no saddle.", "The first path began above the adsorbed complex, and had its top at -3.91 eV from the reactants apart in r²SCAN+rVV10. So the potential also drove the step's bonds from that complex, and DFT tried the lowest of those paths. This record gives the second path. The first's last energy is -3.98 eV.", "No rate is given, since the barrier or the vibrations that were calculated don't support one."], "states": {"about": "All of these are r²SCAN+rVV10's, unless a key names another method. An atom's number is its place in the cell, and a bonded neighbour is any atom within about 1.3 times the sum of the covalent radii, which at a saddle can be a mere contact. Energies count from the surface before the step, with any arriving gas far away. An imaginary wavenumber is from DFT's curvature along a direction that the optimiser's model gave, so its size is a lower limit. Stiff vibrations are the harmonic ones above 1300 cm⁻¹, of the atoms around the reacting bonds alone. Where a molecule has no bound empty level, its LUMO is a state of its box. A d band's centre is taken from 10 eV below the Fermi level to 5 eV above. The dipole is the whole cell's, and is positive where its positive end is on top.", "in_order": [{"state": "the surface before the step", "is": "a minimum", "bonded_neighbours_Å": {"Ru55": "9 Ru at 2.57 to 2.70"}, "bader_charges_e": {"Ru55": -0.06}, "work_function_eV": 5.15, "d_band_centres_from_the_fermi_level_eV": {"Ru55": -1.65}, "dipole_e_Å": 0.02}, {"state": "the arriving gas", "is": "a molecule of RuC₉H₁₀O₃", "lengths_Å": {"Ru65–C82": 1.91}, "stiff_vibrations_per_cm": [2051], "bonded_neighbours_Å": {"Ru65": "C84 1.91, C82 1.91, C86 1.91, C71 2.20, C66 2.20, C69 2.21, C67 2.21", "C82": "O83 1.15, Ru65 1.91"}, "bader_charges_e": {"Ru65": 0.87, "C82": 0.99}, "homo_lumo_gap_eV": {"r²SCAN+rVV10": 4.22}}, {"state": "the adsorbed complex", "is": "a minimum off the path, the lowest that was found with the gas whole and none of the step's bonds parted, which may lie at another site", "energy_eV": -4.14, "lengths_Å": {"Ru65–C82": 2.0, "C82–Ru60": 2.14, "C84–Ru50": 2.14}, "stiff_vibrations_per_cm": [1426], "bonded_neighbours_Å": {"Ru50": "O85 2.13, C84 2.14, 9 Ru at 2.56 to 2.77", "Ru60": "O83 2.13, C82 2.14, 9 Ru at 2.56 to 2.77", "Ru65": "C86 1.95, C82 2.00, C84 2.00, C71 2.21, C66 2.21, C69 2.23, C67 2.23, Ru54 2.76, Ru59 2.76, Ru55 2.76", "C82": "O83 1.25, Ru65 2.00, Ru60 2.14, Ru55 2.19, Ru59 2.29", "C84": "O85 1.25, Ru65 2.00, Ru50 2.14, Ru55 2.19, Ru54 2.30"}, "bader_charges_e": {"Ru50": 0.2, "Ru60": 0.2, "Ru65": 0.78, "C82": 0.39, "C84": 0.39, "sum over the atoms from the gas": -1.48}, "work_function_eV": 4.12, "dipole_e_Å": 0.57, "other_bonds_since_the_reactants": "Ru50–C84, Ru50–O85, Ru54–Ru65, Ru54–C84, Ru54–C86, Ru55–C84, Ru58–C86, Ru58–O87 and 5 more formed"}, {"state": "the path's start", "is": "a minimum", "energy_eV": -4.1, "lengths_Å": {"Ru65–C82": 2.25, "Ru65–Ru55": 2.62, "C82–Ru55": 2.25}, "stiff_vibrations_per_cm": [1463], "bonded_neighbours_Å": {"Ru55": "C86 2.13, C82 2.25, 10 Ru at 2.60 to 2.85", "Ru65": "C84 2.05, C86 2.05, C71 2.16, C69 2.20, C66 2.22, C67 2.23, C82 2.25, Ru55 2.62, Ru59 2.71, Ru54 2.96", "C82": "O83 1.23, Ru60 2.01, Ru65 2.25, Ru55 2.25, Ru56 2.31"}, "bader_charges_e": {"Ru55": 0.17, "Ru65": 0.7, "C82": 0.46, "sum over the atoms from the gas": -1.42}, "work_function_eV": 4.15, "dipole_e_Å": 0.56, "other_bonds_since_the_reactants": "Ru50–C86, Ru50–O87, Ru54–Ru65, Ru54–C84, Ru54–C86, Ru55–C86, Ru56–C82, Ru56–O83 and 5 more formed"}, {"state": "the saddle", "is": "a saddle", "energy_eV": -4.08, "lengths_Å": {"Ru65–C82": 2.27, "Ru65–Ru55": 2.62, "C82–Ru55": 2.4}, "imaginary_wavenumber_per_cm": 54, "stiff_vibrations_per_cm": [1514], "bonded_neighbours_Å": {"Ru55": "C86 2.07, C82 2.40, 10 Ru at 2.59 to 2.86", "Ru65": "C86 2.02, C84 2.08, C71 2.16, C69 2.20, C66 2.22, C67 2.23, C82 2.27, Ru55 2.62, Ru59 2.71, Ru54 3.03", "C82": "O83 1.23, Ru60 1.97, Ru65 2.27, Ru56 2.32, Ru55 2.40"}, "bader_charges_e": {"Ru55": 0.15, "Ru65": 0.7, "C82": 0.5, "sum over the atoms from the gas": -1.35}, "work_function_eV": 4.11, "dipole_e_Å": 0.58, "other_bonds_since_the_reactants": "Ru50–C86, Ru50–O87, Ru54–Ru65, Ru54–C84, Ru54–C86, Ru55–C86, Ru56–C82, Ru56–O83 and 5 more formed"}, {"state": "the path's end", "is": "a minimum", "energy_eV": -4.46, "lengths_Å": {"Ru65–C82": 3.77, "Ru65–Ru55": 2.68, "C82–Ru55": 3.44}, "stiff_vibrations_per_cm": [1663], "bonded_neighbours_Å": {"Ru55": "C86 2.03, 10 Ru at 2.59 to 2.79", "Ru65": "C84 1.98, C86 2.00, C71 2.18, C69 2.20, C66 2.23, C67 2.24, Ru59 2.60, Ru55 2.68, Ru54 2.96", "C82": "O83 1.20, Ru60 2.04, Ru57 2.06, Ru56 2.17"}, "bader_charges_e": {"Ru55": 0.07, "Ru65": 0.62, "C82": 0.58, "sum over the atoms from the gas": -1.28}, "work_function_eV": 4.34, "dipole_e_Å": 0.45, "other_bonds_since_the_reactants": "Ru50–C86, Ru50–O87, Ru54–Ru65, Ru54–C84, Ru55–C86, Ru56–C82, Ru57–C82, Ru58–C84 and 4 more formed"}]}, "structures": {"about": "Positions in Å of the reacting groups and the atoms that hold them, with the vacuum along +z. The slab is periodic in its plane, so two bonded atoms may be printed a cell apart. The minima and saddles are r²SCAN+rVV10's.", "the path's start": "Ru50 -0.06 3.06 12.32; Ru54 2.69 3.14 12.52; Ru55 1.27 5.45 12.34; Ru56 -0.05 7.82 12.32; Ru57 1.37 10.13 12.30; Ru58 5.43 3.07 12.33; Ru59 4.13 5.48 12.31; Ru60 2.74 7.70 12.44; Ru65 2.64 5.27 14.57; C66 4.15 6.12 15.96; C67 2.86 6.41 16.47; C68 2.47 7.83 16.74; C69 1.97 5.31 16.65; C70 0.54 5.47 17.08; C71 2.51 4.03 16.33; H72 4.75 6.95 15.61; H73 4.72 5.26 16.29; H74 2.82 8.09 17.74; H75 1.40 8.01 16.69; H76 2.97 8.51 16.04; H77 0.08 6.36 16.65; H78 -0.04 4.60 16.78; H79 0.48 5.55 18.17; H80 1.83 3.19 16.30; H81 3.53 3.76 16.62; C82 1.49 7.08 13.88; O83 0.53 7.56 14.49; C84 4.20 4.14 13.89; O85 5.13 3.53 14.45; C86 1.19 3.99 13.89; O87 0.25 3.38 14.45", "the saddle": "Ru50 -0.05 3.06 12.33; Ru54 2.69 3.13 12.47; Ru55 1.26 5.44 12.33; Ru56 -0.05 7.81 12.33; Ru57 1.37 10.13 12.30; Ru58 5.43 3.07 12.32; Ru59 4.11 5.48 12.30; Ru60 2.74 7.70 12.45; Ru65 2.63 5.33 14.57; C66 4.21 6.12 15.91; C67 2.95 6.46 16.47; C68 2.61 7.89 16.74; C69 2.03 5.39 16.68; C70 0.62 5.59 17.16; C71 2.52 4.09 16.33; H72 4.82 6.94 15.54; H73 4.77 5.25 16.22; H74 2.99 8.14 17.73; H75 1.55 8.10 16.71; H76 3.12 8.55 16.02; H77 0.17 6.50 16.76; H78 0.00 4.75 16.87; H79 0.61 5.67 18.25; H80 1.80 3.28 16.32; H81 3.53 3.79 16.57; C82 1.53 7.21 13.92; O83 0.55 7.64 14.53; C84 4.13 4.09 13.85; O85 5.05 3.49 14.43; C86 1.05 4.21 13.98; O87 0.18 3.51 14.49", "the path's end": "Ru50 -0.04 3.09 12.34; Ru54 2.71 3.11 12.44; Ru55 1.29 5.45 12.34; Ru56 -0.07 7.76 12.34; Ru57 1.37 10.14 12.36; Ru58 5.44 3.08 12.31; Ru59 4.08 5.47 12.29; Ru60 2.72 7.71 12.47; Ru65 2.79 5.19 14.54; C66 4.53 5.82 15.79; C67 3.35 6.37 16.36; C68 3.27 7.84 16.59; C69 2.29 5.46 16.67; C70 0.95 5.92 17.15; C71 2.56 4.08 16.40; H72 5.25 6.52 15.38; H73 4.96 4.89 16.13; H74 3.84 8.07 17.50; H75 2.26 8.21 16.72; H76 3.74 8.39 15.77; H77 0.63 6.84 16.67; H78 0.20 5.15 16.96; H79 0.98 6.09 18.23; H80 1.72 3.39 16.45; H81 3.52 3.64 16.63; C82 1.38 8.60 13.72; O83 0.96 8.55 14.85; C84 4.02 3.76 13.92; O85 4.99 3.17 14.43; C86 1.00 4.43 14.07; O87 0.12 3.70 14.50"}, "notes_on_the_results": {"doubts": ["Off the path, the search met a minimum at -4.32 eV in r²SCAN+rVV10, in which bonds have already changed (Ru65–C86 parted). So there may be an easier way, and no value counts from it."]}, "run_times": ["search for the step's paths with the learned potential PET-MAD and D3(BJ) (87 atoms): 2,725 s on 16 vCPUs (Intel Xeon).", "first guesses at the step's saddles with the learned potential PET-MAD and D3(BJ) (87 atoms): 331 s on 16 vCPUs (AMD EPYC).", "searches for saddles and their ends with a learned potential, and not DFT, 3 runs (87 atoms): 27 to 687 s each on one shared H100.", "turning groups about their bonds, with no energies: 2 s on 4 vCPUs (Intel Xeon).", "relaxations with a learned potential, and not DFT, 2 runs (87 atoms): 25 to 45 s each on one shared H100.", "checks of the proposed structures with the learned potential PET-MAD and D3(BJ), 2 runs (87 atoms): 59 to 250 s each on 8 vCPUs (AMD EPYC).", "r²SCAN+rVV10 relaxation in our DFT code, with the learned potential PET-MAD choosing the steps, 10 runs (64 to 87 atoms): 164 to 561 s each on 16 vCPUs (AMD EPYC, AMD EPYC 9755).", "r²SCAN+rVV10 single point in our DFT code, with a search for lower electronic states, 16 runs (64 to 87 atoms): 947 to 1,819 s each on 16 vCPUs (AMD EPYC, AMD EPYC 9755, Intel Xeon, Intel Xeon 6975P-C).", "r²SCAN+rVV10 relaxation of a molecule in our DFT code, with the learned potential PET-MAD choosing the steps (23 atoms): 62 s on 16 vCPUs (AMD EPYC).", "r²SCAN+rVV10 single point of a molecule in our DFT code, with a search for lower electronic states (23 atoms): 45 s on 16 vCPUs (AMD EPYC).", "r²SCAN+rVV10 search for saddles and their ends in our DFT code, with the learned potential PET-MAD choosing the steps, 2 runs (87 atoms): 6,773 to 24,437 s each on 16 vCPUs (AMD EPYC, AMD EPYC 9755).", "search for the lowest product with the learned potential PET-MAD and D3(BJ) (87 atoms): 407 s on 16 vCPUs (AMD EPYC).", "rev-vdW-DF2 single point in our DFT code, with a search for lower electronic states, 2 runs (64 to 87 atoms): 359 to 461 s each on 16 vCPUs (AMD EPYC).", "RPBE single point in our DFT code, with a search for lower electronic states, 2 runs (64 to 87 atoms): 284 to 374 s each on 16 vCPUs (AMD EPYC).", "rev-vdW-DF2 single point of a molecule in our DFT code, with a search for lower electronic states (23 atoms): 27 s on 16 vCPUs (AMD EPYC).", "RPBE single point of a molecule in our DFT code, with a search for lower electronic states (23 atoms): 22 s on 16 vCPUs (AMD EPYC).", "rev-vdW-DF2 single points on 4 structures in our DFT code, with a search for lower electronic states, 2 runs (87 atoms): 3,010 to 3,386 s each on 16 vCPUs (AMD EPYC 9755).", "RPBE single points on 4 structures in our DFT code, with a search for lower electronic states, 2 runs (87 atoms): 2,781 to 2,997 s each on 16 vCPUs (AMD EPYC 9755).", "r²SCAN+rVV10 force constants by finite differences in our DFT code, 9 runs (23 to 87 atoms): 107 to 2,955 s each on 16 vCPUs (AMD EPYC, AMD EPYC 9755, Intel Xeon 6975P-C, Intel Xeon Platinum 8488C).", "search for paths from the adsorbed complex with the learned potential PET-MAD and D3(BJ) (87 atoms): 3,089 s on 8 vCPUs (AMD EPYC 9755).", "r²SCAN+rVV10 search for a saddle in our DFT code, with the learned potential PET-MAD choosing the steps, 2 runs (87 atoms): 1,437 to 2,036 s each on 16 vCPUs (AMD EPYC 9755)."]}